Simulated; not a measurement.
{"formula": "LiH3As2O7", "space_group": "C2/m", "property": "electric field gradients and quadrupole couplings", "method": {"name": "r²SCAN", "program": "dft", "known_error": "In our tests on 74 crystals, 83 quadrupole couplings of various elements lay typically 10% from the measured ones, and within 25% four times in five, though small ones can be far off."}, "notes": ["The gradients are for atoms at rest. Vzz is the tensor's principal value of largest size. A coupling is the size of eQVzz/h, for the isotope's tabulated quadrupole moment Q (Stone, IAEA, INDC(NDS)-0833, 2021). A site's number counts its element's sites in the structure's order.", "Our tests had no ²H. Where water or a CH₃, NH₃ or NH₄ group turns, a measured coupling is an average, and can be far smaller.", "The remaining notes are on the crystal's structure and ground state.", "The gap in r²SCAN is typically 20 to 30% too narrow, by our tests."], "caution": "Some of these results are doubtful; see the notes after them.", "structure": {"cell": {"a": 11.465, "b": 9.175, "c": 5.62, "beta": 115.52}, "sites": [["Li", "4g", 0, 0.1512, 0], ["H", "4i", 0.3121, 0, 0.6743], ["H", "8j", 0.1309, 0.1522, 0.5058], ["As", "4h", 0, 0.3472, 0.5], ["As", "4i", 0.2707, 0, 0.0443], ["O", "4i", 0.1336, 0, 0.0674], ["O", "4i", 0.2325, 0, 0.7106], ["O", "4i", 0.4233, 0, 0.5902], ["O", "8j", 0.0747, 0.2197, 0.3709], ["O", "8j", 0.1368, 0.346, 0.8389]], "relaxed_in": "r²SCAN", "starting_structure": "a measured one from the Crystallography Open Database"}, "values": {"sites": {"Li": {"Vzz_1e21_V_per_m2": -0.13, "asymmetry": 0.59, "isotope": "7Li", "quadrupole_coupling_size_MHz": 0.125, "highest_NQR_line_MHz": 0.066}, "H1": {"Vzz_1e21_V_per_m2": 2.27, "asymmetry": 0.13, "isotope": "2H", "quadrupole_coupling_size_MHz": 0.157, "highest_NQR_line_MHz": 0.123}, "H2": {"Vzz_1e21_V_per_m2": 3.66, "asymmetry": 0.12, "isotope": "2H", "quadrupole_coupling_size_MHz": 0.253, "highest_NQR_line_MHz": 0.197}, "As1": {"Vzz_1e21_V_per_m2": 9.68, "asymmetry": 0.21, "Vzz_axis": "towards a neighbouring O", "isotope": "75As", "quadrupole_coupling_size_MHz": 72.8, "highest_NQR_line_MHz": 36.7}, "As2": {"Vzz_1e21_V_per_m2": -11.6, "asymmetry": 0.15, "Vzz_axis": "along a (towards a neighbouring O)", "isotope": "75As", "quadrupole_coupling_size_MHz": 87.3, "highest_NQR_line_MHz": 43.8}, "O1": {"Vzz_1e21_V_per_m2": 14.5, "asymmetry": 0.04, "isotope": "17O", "quadrupole_coupling_size_MHz": 8.97, "highest_NQR_line_MHz": 2.69}, "O2": {"Vzz_1e21_V_per_m2": 11.7, "asymmetry": 0.91, "isotope": "17O", "quadrupole_coupling_size_MHz": 7.22, "highest_NQR_line_MHz": 1.94}, "O3": {"Vzz_1e21_V_per_m2": -11.9, "asymmetry": 0.6, "isotope": "17O", "quadrupole_coupling_size_MHz": 7.37, "highest_NQR_line_MHz": 2.08}, "O4": {"Vzz_1e21_V_per_m2": -13.7, "asymmetry": 0.86, "isotope": "17O", "quadrupole_coupling_size_MHz": 8.5, "highest_NQR_line_MHz": 2.3}, "O5": {"Vzz_1e21_V_per_m2": 14.1, "asymmetry": 0.74, "isotope": "17O", "quadrupole_coupling_size_MHz": 8.76, "highest_NQR_line_MHz": 2.42}}}, "ground_state": {"method": "r²SCAN", "program": "dft", "energy_above_hull_meV_per_atom": 0, "magnetic_order": "none"}, "notes_on_the_results": {"notes": ["By Löwdin's projections, As1's p orbital along the axis of Vzz holds 0.64 electrons, and the two across it 0.66 each on average; As2's p orbital along the axis of Vzz holds 0.65 electrons, and the two across it 0.65 each on average. These counts move charge from anions to cations, so they compare only between sites with like neighbours, and to about 0.03 electron. In our tests an imbalance of under 0.2 electron followed the gradient poorly.", "Where the asymmetry is near 1, Vzz's sign and axis say little."]}, "run_times": {"this_property": ["r²SCAN single point with electric field gradients (26 atoms, 147 k-points): 7 s on 16 vCPUs (AMD EPYC).", "r²SCAN single point (26 atoms, 147 k-points): 15 s on 16 vCPUs (AMD EPYC).", "Together these used 5.9 vCPU-minutes."]}}